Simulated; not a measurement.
{"formula": "Tl3PaU2Se6", "space_group": "C2/m", "property": "altermagnetism and spin splitting", "method": {"name": "r²SCAN+rVV10", "program": "dft", "known_error": "Its classing of a given order agreed with a second analysis for all 137 antiferromagnets in our tests, so it is as sure as the calculated order and structure."}, "notes": ["These values belong to the calculated collinear order, which may well not be the real one, and another order would have others.", "The values leave out spin–orbit coupling.", "The remaining notes are on the crystal's structure and ground state.", "Few compounds of Pa have been made, so a missing competing phase is likelier than usual.", "A partly filled 5f shell has several states in r²SCAN, and a calculation can end in one that is up to 0.1 eV per atom above the lowest, with another gap and another ranking of the magnetic orders.", "The moments on protactinium and uranium are the spins alone, without the orbital moment, which opposes the spin and is usually as large or larger. The real moments on protactinium and uranium, and their order, may be quite different, or they may vanish.", "r²SCAN puts the filled 5f levels of protactinium and uranium too high and the empty ones too low, which can close a gap.", "r²SCAN+rVV10 can give a metal moments that are too large, or that the real one lacks, and can choose the wrong order."], "caution": "The crystal's structure or ground state is in some doubt; see the notes after the results.", "structure": {"cell": {"a": 7.141, "b": 12.423, "c": 8.242, "beta": 106.93}, "sites": [["Tl", "2a", 0, 0, 0], ["Tl", "4g", 0, 0.3315, 0], ["Pa", "2d", 0, 0.5, 0.5], ["U", "4h", 0, 0.166, 0.5], ["Se", "4i", 0.2432, 0, 0.7153], ["Se", "8j", 0.2354, 0.3357, 0.7135]], "relaxed_in": "r²SCAN+rVV10", "starting_structure": "a calculated one from the Alexandria database"}, "values": {"is_altermagnet": false, "largest_spin_moment_within_a_sphere_μB": 2.61}, "ground_state": {"method": "r²SCAN+rVV10", "program": "dft", "energy_above_hull_meV_per_atom": 57, "magnetic_order": "antiferromagnetic", "kind_of_order_is_decided_in_this_method": false}, "notes_on_the_results": {"notes": ["In the calculated order, spins are parallel out to 7.16 Å, and opposed in all of the Pa–U pairs at 8.23 Å and in all of the Pa–Pa pairs at 8.24 Å. The real crystal's pattern can be another.", "It isn't an altermagnet, since a translation takes one spin's atoms to the other's, which makes the two spins' bands the same at every k-point. None of the orders that were searched is one.", "The remaining notes are on the crystal's structure and ground state.", "The magnetic order is undecided, since the lowest states are too close to rank with confidence.", "Spin–orbit coupling takes the ground state's density of states at the Fermi level from 0.28 to 0.44 per eV per atom."]}}